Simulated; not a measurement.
{"formula": "ZrO2", "space_group": "P2_1/c", "property": "point defect", "of": {"defect": "Sc on Zr's site"}, "method": {"name": "r²SCAN supercell at one k-point, searched from several starting structures in PBEsol, corrected for its size, and set against HSE06's band edges", "program": "VASP 6.6.1, with our DFT code for the band edges and the permittivity, and pydefect 0.10.1 for the correction", "known_error": "Twenty-four acceptors' levels were 0.26 eV from measured ones on average, and mostly too deep, and localised holes were up to 0.8 eV too deep; formation energies were 0.5 eV off for Schottky and Frenkel pairs, nearly all in halides, and a like calculation of neutral oxygen vacancies was 0.8 eV off."}, "notes": ["Charges from +3 to −1 were calculated, in a supercell of 72 atoms whose images lie 9.6 Å apart. There, at one mean-value k-point, away from Γ, VASP relaxed 15 defect structures with PBEsol, and then, with r²SCAN, the best at each charge that the defect held. A relaxation stops, often at its first step in the second functional, once it is predicted to gain under 4 meV more in the first or 8 meV in the second, and that gain is counted. One that runs out of steps may have up to 50 meV left. The size correction (after Kumagai and Oba) uses a static permittivity of 17 to 23 by axis.", "Where Sc has a partly filled d or f shell, its levels are less sure, since r²SCAN misplaces such a shell.", "The remaining notes are on the crystal's structure and ground state.", "The gap in r²SCAN is typically 20 to 30% too narrow, by our tests."], "caution": "The crystal's structure or ground state is in some doubt; see the notes after the results.", "structure": {"cell": {"a": 5.154, "b": 5.226, "c": 5.331, "beta": 99.41}, "sites": [["Zr", "4e", 0.2239, 0.0421, 0.2903], ["O", "4e", 0.0503, 0.7573, 0.0222], ["O", "4e", 0.4311, 0.1671, 0.6554]], "relaxed_in": "r²SCAN", "starting_structure": "a calculated one from the Open Quantum Materials Database"}, "values": {"host_band_gap_eV": 5.21, "stable_charges": [2, 1, 0, -1], "transition_levels": [{"charges": "+2/+1", "above_valence_band_eV": 0.71, "below_conduction_band_eV": 4.5}, {"charges": "+1/0", "above_valence_band_eV": 0.73, "below_conduction_band_eV": 4.47}, {"charges": "0/-1", "above_valence_band_eV": 0.76, "below_conduction_band_eV": 4.44, "kind": "hole localised at the defect"}], "formation_energy_with_fermi_level_at_valence_band_top_eV": {"+2": 0.36, "+1": 1.07, "0": 1.8, "-1": 2.56}, "formation_energy_with_fermi_level_in_mid_gap_eV": -0.04, "growth_for_these_energies": {"favours_the_defect": "most", "chemical_potentials_from_elements_at_0_K_eV": {"Sc": -7.99, "Zr": -9.03}, "in_equilibrium_with": ["O₂ gas at 1000 K and 1 bar", "solid Sc₂O₃ from the Materials Project"]}, "unpaired_electrons": {"+2": 1, "+1": 0, "0": 1, "-1": 0}, "capture_of_a_carrier": {"charge_before": 0, "captures": "electron", "zero_phonon_line_eV": 4.44, "relaxation_energy_eV": 1.03, "mean_phonon_energy_meV": 53, "huang_rhys_factor": 19.3, "classical_barrier_to_nonradiative_capture_eV": 2.82, "emission_peak_if_radiative_eV": 3.41, "emission_width_at_300_K_eV": 0.63}}, "ground_state": {"method": "r²SCAN", "program": "our DFT code", "energy_above_hull_meV_per_atom": 0, "magnetic_order": "none"}, "notes_on_the_results": {"notes": ["Aligned by the mean electrostatic potential, HSE06's valence-band top lies 0.70 eV below r²SCAN's, and its conduction-band bottom 0.36 eV above r²SCAN's, whose gap is 4.15 eV with the supercell's settings. Unless it is said below, a deep level stays put while those edges move, so its depth changes by that edge's shift.", "At the level (0/−1) the hole is localised on a single O (one with 1 Sc and 2 Zr neighbours). Its energy is taken from the orbital that it empties, in the distorted cell with that orbital filled, since r²SCAN would spread it out, and moves with the valence-band top from r²SCAN to HSE06.", "At a charge of −1, it has 7 O at 2.07 to 2.33 Å, where Zr had 7 O at 2.05 to 2.27 Å. At a charge of +1, it has 7 O at 2.10 to 2.20 Å, where Zr had 7 O at 2.05 to 2.27 Å, and 2 O atoms have moved 0.7 Å off their sites, and two O have formed a bond of 1.50 Å. At a charge of +2, with one unpaired electron and 67% of the atoms' spin on two O, it has 7 O at 2.08 to 2.20 Å, where Zr had 7 O at 2.05 to 2.27 Å, and lies 0.3 Å off the site, and 2 O atoms have moved 0.8 Å off their sites, and two O have formed a bond of 1.39 Å. At a charge of 0 the defect has the localised hole. 69% of its orbital is on one O. The O's 2 bonds to Zr, of 2.04 to 2.12 Å, lengthen by 0.12 Å, and its bond to Sc, of 2.07 Å, lengthens by 0.11 Å.", "At a charge of 0 the defect can capture an electron from the conduction-band bottom, which frees 4.44 eV. The atoms then move, by 2.0 amu^½ Å in mass-weighted distance, and give 1.03 eV to phonons, so the emission peaks at 3.41 eV. Of that relaxation, 0.32 eV is the correction for the cell's size, mostly for the ions' polarisation beyond it. The motion and its forces are only those within the cell. By the forces that set off that motion, the phonons' mean energy is 53 meV, and so the Huang–Rhys factor is 19. That makes the band 0.55 eV wide at half its height in the cold, and 0.63 eV at 300 K. The two states' parabolas cross 2.8 eV up, which is the classical barrier to capture without light. Any error in HSE06's gap passes into these energies. Stiff modes rule the phonons' mean energy, so the Huang–Rhys factor is a lower bound. In our tests in GaN, this method's emission peaks were 0.15 to 0.9 eV too low.", "By this method a hole also traps itself in the perfect crystal, by 0.36 eV, so no more than the rest of its depth binds it to the defect.", "O₂ is taken as no richer than at 1000 K and 1 bar, and all else is at 0 K. With the Fermi level less than 2.64 eV below the conduction-band bottom its energy is below zero, so it would form until it had pushed the Fermi level back.", "The charges +1 and 0 are stable by 0.01 eV at most, which is within this method's error, so they may not all be stable. This Sc has no valence electron left to give once the defect's charge is −1, so at +1 the further holes are on the host's atoms. Only the nearest neighbours are listed, so longer bonds may be left out. HSE06 often makes so wide a gap too narrow, by a few tenths of an eV or, in the widest, by over 2 eV, so levels may lie further from one edge or both than is given, and one just inside the true gap may be missed. The edges' error also passes into the formation energies of charged states, and of those with a shallow or localised carrier.", "The remaining notes are on the crystal's structure and ground state.", "The crystal's relaxation moved far from the starting structure."]}, "run_times": {"this_property": ["Our DFT code, r²SCAN single point (12 atoms, 72 k-points): 22 s on 4 vCPUs (Intel Xeon).", "Our DFT code, HSE06 single point with band energies (12 atoms, 40 k-points, bands at 3 k-points): 31 s on 16 vCPUs (AMD EPYC).", "Our DFT code, r²SCAN single point with band energies (12 atoms, 126 k-points, bands at 4 k-points): 12 s on 4 vCPUs (Intel Xeon).", "Our DFT code, r²SCAN DFPT Γ-point phonons, permittivity and Born charges with their ground state (12 atoms, 72 k-points, further k-points of its own for the field's response): 23 s on 16 vCPUs (AMD EPYC).", "pydefect, finite-size charge corrections, 23 runs: 2 to 4 s each on 4 vCPUs (AMD EPYC), summing to 61 s.", "Its runs, timed or not, include those on the perfect crystal, and any on an element, but not those behind its hull of competing phases."]}}